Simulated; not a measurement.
{"formula": "Ag2Au2Zn", "space_group": "C2/c", "property": "relaxed structure and formation energy", "method": {"name": "r²SCAN", "program": "dft", "known_error": "On alloys and other crystals with few anions or none in our tests, it missed measured formation enthalpies by 0.05 eV per atom and volumes by 1.5% on average. Its competing phases and elements may have used any of our builds. Put on one zero, their energies agreed within 0.13 meV per atom in nine of ten, but about one magnetic run in fifty ended in another state."}, "notes": ["A learned potential took the relaxation's first steps, and DFT finished it. No distortion of lower symmetry was looked for, except any that an order of spins or orbitals brings, so the crystal may be unstable against one.", "The values with spin–orbit coupling rest on a further run, with no atom moved. All the others leave it out.", "The hull is built from a list of measured and predicted phases of these elements, in the same method. Most of those were relaxed by a learned potential and then loosely by DFT, which in a few left the potential's cell as it was.", "In our tests the cohesive energies of 22 transition metals missed by 0.4 eV per atom on average, and a compound carries its elements' errors in proportion.", "The states at the Fermi level are averaged over about 0.1 eV.", "The formation energy is relative to fcc Ag, fcc Au and hcp Zn.", "Our list of phases has no other structure of this formula, so none was compared."], "structure": {"cell": {"a": 9.767, "b": 5.066, "c": 7.372, "beta": 113.44}, "sites": [["Ag", "8f", 0.0992, 0.1563, 0.4503], ["Au", "8f", 0.1938, 0.3462, 0.1434], ["Zn", "4e", 0, 0.6513, 0.25]], "relaxed_in": "r²SCAN", "before_relaxation": {"source": "a calculated one from the Alexandria database", "space_group": "C2/c", "cell": {"a": 10.103, "b": 5.108, "c": 7.269, "beta": 112.52}, "sites": [["Ag", "8f", 0.1, 0.1546, 0.4518], ["Au", "8f", 0.1908, 0.3479, 0.1423], ["Zn", "4e", 0, 0.6532, 0.25]]}}, "values": {"formation_energy_eV_per_atom": -0.102, "energy_above_hull_meV_per_atom": 34, "cohesive_energy_eV_per_atom": 2.91, "band_gap_eV": 0.0, "states_at_fermi_level_per_eV_per_atom": 0.27, "unenhanced_sommerfeld_coefficient_mJ_per_K2_per_mol_of_atoms": 0.63, "density_g_per_cm3": 13.4, "volume_Å3_per_atom": 16.73, "magnetic_order": "none", "formation_energy_with_spin_orbit_eV_per_atom": -0.103, "band_gap_with_spin_orbit_eV": 0.0, "states_at_fermi_level_with_spin_orbit_per_eV_per_atom": 0.27, "dimensions_of_bonding": 3, "is_polar": false, "nearest_neighbours_Å": {"Au–Zn": 2.76, "Ag–Ag": 2.81}, "neighbours": {"Ag": "3 Ag (1 at 2.81, 1 at 2.82 and 1 at 2.90 Å), 6 Au at 2.83 to 2.93 Å and 3 Zn (1 at 2.88, 1 at 2.91 and 1 at 2.92 Å) [anticuboctahedron]", "Au": "3 Zn (1 at 2.76, 1 at 2.79 and 1 at 2.94 Å), 6 Ag at 2.83 to 2.93 Å and 3 Au (1 at 2.91 and 2 at 2.95 Å) [anticuboctahedron]", "Zn": "6 Au (2 at 2.76, 2 at 2.79 and 2 at 2.94 Å) and 6 Ag (2 at 2.88, 2 at 2.91 and 2 at 2.92 Å) [anticuboctahedron]"}, "shortest_distances_of_other_pairs_Å": {"Zn–Zn": 3.99}, "lowest_mixture_of_other_formulas": [{"formula": "AgAu2Zn", "space_group": "P4/mmm", "share_of_atoms": 0.533, "formation_energy_eV_per_atom": -0.162, "structure_is_by_analogy": true}, {"formula": "Ag3Au", "space_group": "Pm-3m", "share_of_atoms": 0.267, "formation_energy_eV_per_atom": -0.059, "structure_is_from": "the Materials Project"}, {"formula": "AgAuZn", "space_group": "P6_3/mmc", "share_of_atoms": 0.2, "formation_energy_eV_per_atom": -0.169, "structure_is_by_analogy": true}], "energy_above_that_mixture_meV_per_atom": 34}, "notes_on_the_results": {"notes": ["The relaxed crystal is itself among the listed phases, one from Alexandria.", "No lower state came from starting with parallel spins."]}, "run_times": {"relaxation_and_ground_state": ["The learned potential PET-MAD, first guess at the structure, which DFT may not use (10 atoms): 13 s on 4 vCPUs (AMD EPYC).", "r²SCAN single point, 2 runs (10 atoms): 15 s (200 k-points, light settings) and 19 s (60 k-points, spin-polarised) on 4 vCPUs (AMD EPYC).", "r²SCAN single point, 3 runs (10 atoms): from 10 s (200 k-points, spin-polarised, light settings) to 15 s (540 k-points) on 16 vCPUs (AMD EPYC), summing to 38 s.", "r²SCAN relaxation, 2 runs (10 atoms, 6 steps): 14 s (240 k-points) and 28 s (540 k-points) on 16 vCPUs (AMD EPYC).", "r²SCAN single point with band energies (10 atoms, 288 k-points, bands at 404 k-points): 17 s on 16 vCPUs (AMD EPYC).", "r²SCAN single point with density of states (10 atoms, 120 k-points, 960-point k-mesh for the density of states): 13 s on 16 vCPUs (AMD EPYC).", "r²SCAN+SOC single point with density of states (10 atoms, 120 k-points, 960-point k-mesh for the density of states): 41 s on 16 vCPUs (AMD EPYC).", "Together these used 43 vCPU-minutes."]}}